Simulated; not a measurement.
{"formula": "Ca2MnPd5Cu2", "space_group": "P4/mbm", "property": "relaxed structure and formation energy", "method": {"name": "r²SCAN", "program": "dft", "known_error": "On magnetic metals in our tests, it missed measured formation enthalpies by 0.08 eV per atom and volumes by 2% on average. Its competing phases and elements may have used any of our builds. Put on one zero, their energies agreed within 0.13 meV per atom in nine of ten, but about one magnetic run in fifty ended in another state."}, "notes": ["A learned potential took the relaxation's first steps, and DFT finished it. No distortion of lower symmetry was looked for, except any that an order of spins or orbitals brings, so the crystal may be unstable against one.", "The hull is built from a list of measured and predicted phases of these elements, in the same method. Most of those were relaxed by a learned potential and then loosely by DFT, which in a few left the potential's cell as it was.", "In our tests the cohesive energies of 22 transition metals missed by 0.4 eV per atom on average, and a compound carries its elements' errors in proportion.", "The states at the Fermi level are averaged over about 0.1 eV.", "A label such as Pd1 counts that element's sites, in the structure's order.", "Our list of phases has no other structure of this formula, so none was compared.", "r²SCAN can give a metal moments that are too large, or that the real one lacks, and can choose the wrong order."], "values": {"formation_energy_eV_per_atom": -0.474, "energy_above_hull_meV_per_atom": 65, "cohesive_energy_eV_per_atom": 4.04, "band_gap_eV": 0.0, "states_at_fermi_level_per_eV_per_atom": 0.27, "unenhanced_sommerfeld_coefficient_mJ_per_K2_per_mol_of_atoms": 0.63, "density_g_per_cm3": 7.82, "volume_Å3_per_atom": 16.86, "magnetic_order": "antiferromagnetic", "kind_of_order_is_decided_in_this_method": true, "net_moment_μB_per_formula_unit": 0.0, "dimensions_of_bonding": 3, "is_polar": false, "nearest_neighbours_Å": {"Pd–Cu": 2.51, "Ca–Cu": 2.7, "Mn–Pd": 2.76}, "neighbours": {"Ca": "3 Cu (1 at 2.70 and 2 at 2.85 Å), 10 Pd (2 at 3.01, 4 at 3.11 and 4 at 3.17 Å) and 2 Mn at 3.48 Å", "Mn": "8 Pd at 2.76 Å and 4 Ca at 3.48 Å", "Pd1": "4 Cu at 2.51 Å, 4 Pd at 2.87 Å and 4 Ca at 3.01 Å", "Pd2": "2 Cu at 2.57 Å, 2 Mn at 2.76 Å, 4 Pd (2 at 2.84, 1 at 2.87 and 1 at 3.10 Å) and 4 Ca (2 at 3.11 and 2 at 3.17 Å)", "Cu": "6 Pd (2 at 2.51 and 4 at 2.57 Å) and 3 Ca (1 at 2.70 and 2 at 2.85 Å)"}, "shortest_distances_of_other_pairs_Å": {"Cu–Cu": 3.28, "Mn–Cu": 3.74, "Ca–Ca": 3.79, "Mn–Mn": 3.79}, "lowest_mixture_of_other_formulas": [{"formula": "CaPd2", "space_group": "Fd-3m", "share_of_atoms": 0.6, "formation_energy_eV_per_atom": -0.716, "structure_is_from": "the Materials Project"}, {"formula": "MnPd", "space_group": "P4/mmm", "share_of_atoms": 0.2, "formation_energy_eV_per_atom": -0.544, "structure_is_from": "the Materials Project"}, {"formula": "Cu", "share_of_atoms": 0.2}], "energy_above_that_mixture_meV_per_atom": 65}, "structure": {"cell": {"a": 9.434, "c": 3.788}, "sites": [["Ca", "4g", 0.1751, 0.6751, 0], ["Mn", "2a", 0, 0, 0], ["Pd", "2c", 0, 0.5, 0.5], ["Pd", "8j", 0.0649, 0.2026, 0.5], ["Cu", "4g", 0.3771, 0.8771, 0]], "relaxed_in": "r²SCAN", "before_relaxation": {"source": "a calculated one from the Alexandria database", "space_group": "P4/mbm", "cell": {"a": 9.55, "c": 3.814}, "sites": [["Ca", "4g", 0.1751, 0.6751, 0], ["Mn", "2a", 0, 0, 0], ["Pd", "2c", 0, 0.5, 0.5], ["Pd", "8j", 0.0644, 0.2016, 0.5], ["Cu", "4g", 0.3769, 0.8769, 0]]}}, "notes_on_the_results": {"notes": ["The formation energy is relative to fcc Ca, antiferromagnetic δ-Mn (lower in r²SCAN than its usual form), fcc Pd (ferromagnetic in r²SCAN, unlike the real metal; the moments lower that metal by about 10 meV per Pd atom) and fcc Cu.", "Its electrons could fill whole bands, but these overlap the next by at least 0.74 eV."]}, "run_times": {"relaxation_and_ground_state": ["The learned potential PET-OMat, first guess at the structure, which DFT may not use (20 atoms): 12 s on 4 vCPUs (AMD EPYC).", "r²SCAN single point, 3 runs (20 atoms, spin-polarised): from 34 s (24 k-points) to 63 s (96 k-points, light settings) on 4 vCPUs (Intel Xeon), summing to 2.4 min.", "r²SCAN single point, 9 runs (spin-polarised): from 15 s (20 atoms, 90 k-points, light settings) to 1.8 min (40 atoms, 48 k-points, light settings) on 16 vCPUs (Intel Xeon), summing to 7.7 min.", "r²SCAN relaxation, 2 runs (spin-polarised): 31 s (20 atoms, 108 k-points, 5 steps) and 2.4 min (40 atoms, 128 k-points, 4 steps) on 16 vCPUs (Intel Xeon).", "r²SCAN single point with band energies, 3 runs (40 atoms, 128 k-points, spin-polarised): from 79 s (bands at 60 k-points) to 3.6 min (bands at 35 k-points) on 16 vCPUs, summing to 7.9 min.", "Together these used 5.1 vCPU-hours."]}}